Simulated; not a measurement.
{"step": "MoI4* → MoI3* + I*", "face": "Mo₃Si(110)", "about": "Part of a network of reactions for the thermal atomic layer deposition of Mo3Si on itself. The slab was cut from the crystal at rev-vdW-DF2's lattice (a = 4.891 Å), and is 6.7 Å thick, with its lowest 44% of atoms held and Si outermost. In rev-vdW-DF2 it had the lowest surface energy of 15 endings of 5 low-index faces that aren't polar, each in its smallest cell, at chemical potentials midway between those of the film's equilibria with its two neighbouring solids. In rev-vdW-DF2's tests of this slab with Cl, CO and an adatom, a finer k-mesh than the energies' moved an energy of adsorption by up to 0.008 eV (0.5%), a wider cell (where the site was the same) by 0.005 eV (0.3%), and more held layers by 0.05 eV (3.1%), where the percentages are of those energies' mean size.", "method": "Plane-wave PAW DFT in our DFT code. rev-vdW-DF2 made the structures and vibrations, from starts that learned potentials proposed, and r²SCAN+rVV10, optB88-vdW and RPBE are single points on those structures. optB88-vdW is close kin to rev-vdW-DF2, so their agreement shows little, and RPBE has no dispersion, so it binds large fragments too weakly. A star marks what is adsorbed. Each fragment is alone in its cell on a clean face, where a film that grows is crowded and rough. Energies are electronic, with no zero-point energy unless they say so. The slab is Mo48Si24, with its lowest 32 atoms held, in a cell of 1.35 nm² by 22.5 Å, with a dipole correction. Its k-mesh is 2×2 shifted for structures and 3×3 shifted for energies, which are extrapolated from a Gaussian smearing of 0.2 eV. Each energy had a search for lower electronic states. rev-vdW-DF2's also tested for a magnet, and the other methods have spin only where it found one. Wavenumbers are with the slab held still, so by the reduced mass the stretch of a bond to one of its atoms is too low, by up to about half where that atom is much the lighter. Reactants and products are each at their lowest found, and apart, from runs that aren't among those timed here. For a metal complex that any cycle doses, a whole silane, H2, O2, O3 and N2O, that is only among the forms in which it lands from the gas. Free molecules and solids were relaxed in rev-vdW-DF2 too, in cells and meshes of their own, and each method has one cutoff for them and the slab. Atoms count as bonded within 1.22 times the sum of their covalent radii plus 0.1 Å, and hollows of different stacking aren't told apart.", "search": "The learned potential PET-MAD began 18 scans and 40 guesses with the bonds half made, and refined the lowest, which it also tried at 24 other places. Another learned potential climbed from 32 copies of the lowest tops. DFT tried 3 of the lowest paths, and a lower one may exist. Moves between sites and conformers are taken to be faster than the step. One calculator jumped between all these structures, which is the likely cause of any warning on its trajectory's energy.", "known_errors": ["Against 15 barriers of small molecules on Ru, Rh, Ir and NiAl, derived from measurements (three are those of functionals that match molecular beams, one of them RPBE), the mean absolute error was 0.41 eV (46% of the mean size) in rev-vdW-DF2, 0.50 (55%) in r²SCAN+rVV10, 0.35 (39%) in optB88-vdW and 0.16 (18%) in RPBE. On average rev-vdW-DF2 put the 7 from the gas 0.56 eV (77%) too low, the 5 splittings on the surface 0.29 eV (31%) too low and the 3 recombinations 0.28 eV (22%) too high. In rev-vdW-DF2, 29 differences between them of over 0.2 eV (0.87 on average) were 58% off, and 86% had the right sign. So rev-vdW-DF2 missed our pass mark (0.2 eV and 25%, with differences under 50% off and 85% right in sign). RPBE met it. Trends between faces are barely tested. No measured case had a halogen, a precursor or a large ligand, or was on Mo or a silicide.", "In all 26 whole reactions that were checked against tabulated enthalpies (of metal halides, carbonyls and RuO₄), all four methods put the way from the gaseous precursor to the film too far uphill, by a mean 1.6 to 1.9 eV a molecule (47% to 57% of the mean size). Their spread doesn't show this error, and how it's shared among the steps is unknown.", "A random 162 steps were searched again on PET-MAD alone, about three times as hard and from another seed. In rev-vdW-DF2 its top was over 0.1 eV lower (about 14% of a typical barrier) in 24, and that much higher in 11. Only 10 of the lower ones were converged saddles that lead to the products, and those were at most 0.5 eV lower.", "As a test of the program alone, VASP made r²SCAN+rVV10 single points on the same structures for 1099 steps of smaller fragments without spin. Its barriers differed from our DFT code's by a mean 0.004 eV (0.6% of their mean size), and by at most 0.03."], "outcome": "The top is a saddle that was converged on DFT's forces, with a negative curvature along its mode. DFT relaxations from its two sides gave the structures before and after it. Those could stop at 0.05 eV/Å, so either may be a shelf and no true minimum.", "top_above_the_reactants_eV": {"rev-vdW-DF2": 0.27, "r²SCAN+rVV10": 0.3, "optB88-vdW": 0.27, "RPBE": 0.33, "range": "0.06 eV, 21% of their mean size (0.03 eV without RPBE)"}, "top_above_the_free_molecule_eV": {"rev-vdW-DF2": -3.78, "r²SCAN+rVV10": -3.51, "optB88-vdW": -3.67, "RPBE": -1.71, "range": "2.07 eV, 65% of their mean size (0.27 eV without RPBE)", "signs": "agree"}, "reaction_energy_eV": {"rev-vdW-DF2": -0.88, "r²SCAN+rVV10": -0.88, "optB88-vdW": -0.81, "RPBE": -0.79, "range": "0.09 eV, 11% of their mean size (0.07 eV without RPBE)", "signs": "agree"}, "rates": {"about": "By transition-state theory, at kT/h over the highest in free energy of the top and the two sides, with no tunnelling, diffusion or count of equivalent paths. Where two fragments meet, a constant is per site, and is to be multiplied by both coverages. The adsorbate's atoms vibrate harmonically on a rigid slab, with imaginary modes and those under 50 cm⁻¹ raised to that, which understates the entropy of what is loosely bound.", "°C": [200, 300, 400], "forward": {"rev-vdW-DF2_zero_point_change_to_the_top_eV": -0.01, "rev-vdW-DF2_prefactor_over_the_top_at_300_°C_per_s": "5.7e+12", "log10_rate_constant_per_s": {"rev-vdW-DF2": [9.9, 10.4, 10.8], "r²SCAN+rVV10": [9.7, 10.2, 10.6], "optB88-vdW": [10.0, 10.5, 10.9], "RPBE": [9.3, 9.9, 10.3], "range": [0.7, 0.6, 0.6], "range_without_RPBE": [0.3, 0.3, 0.3]}}, "backward": {"rev-vdW-DF2_zero_point_change_to_the_top_eV": -0.01, "rev-vdW-DF2_prefactor_over_the_top_at_300_°C_per_s": "1.7e+12", "log10_rate_constant_per_s": {"rev-vdW-DF2": [0.0, 2.1, 3.6], "r²SCAN+rVV10": [-0.2, 1.9, 3.5], "optB88-vdW": [0.8, 2.8, 4.2], "RPBE": [0.3, 2.4, 3.9], "range": [1.0, 0.9, 0.7], "range_without_RPBE": [1.0, 0.9, 0.7]}}, "from_the_gas": {"about": "Of an ideal gas that is trapped at every collision, and then either leaves or takes this step, on 15 sites a nm².", "collisions_per_site_and_s_at_10_Pa": [3300.0, 3000.0, 2800.0], "log10_chance_per_collision": {"rev-vdW-DF2": [0.0, 0.0, 0.0], "r²SCAN+rVV10": [0.0, 0.0, 0.0], "optB88-vdW": [0.0, 0.0, 0.0], "RPBE": [0.0, 0.0, 0.0], "range": [0.0, 0.0, 0.0], "range_without_RPBE": [0.0, 0.0, 0.0]}}}, "in_rev-vdW-DF2": {"apart": {"MoI4*": "Mo to 1 Mo and 1 Si; I to 1 Si (×2); I to 1 Mo (×2)", "MoI3*": "Mo to 3 Mo and 2 Si; I to 1 Mo and 1 Si; I to 1 Mo (×2)", "I*": "I to 1 Mo and 1 Si"}, "along_the_path": {"before": {"eV_against_the_top_on_the_structures_mesh": -0.28, "parting_Mo1–I5_Å": 2.87, "bonded": "Mo to 1 Mo and 1 Si; I to 1 Si (×2); I to 1 Mo (×2)"}, "top": {"eV_against_the_top_on_the_structures_mesh": 0.0, "parting_Mo1–I5_Å": 3.29, "bonded": "Mo to 2 Mo and 2 Si; I to 1 Mo and 1 Si (×2); I to 1 Mo"}, "after": {"eV_against_the_top_on_the_structures_mesh": -0.36, "parting_Mo1–I5_Å": 5.36, "bonded": "Mo to 2 Mo and 2 Si; I to 1 Mo (×2); I to 1 Mo and 1 Si"}}, "at_the_top": {"bonds_to_the_slab_Å": {"Mo1–Mo(s)": [2.52, 3.0], "Mo1–Si(s)": [2.59, 2.85], "I3–Mo(s)": [2.98], "I3–Si(s)": [3.07], "I4–Mo(s)": [2.98], "I5–Si(s)": [2.68], "I5–Mo(s)": [3.09]}, "own_bonds_Å": {"Mo1–I2": 2.7, "Mo1–I3": 2.88, "Mo1–I4": 2.77, "Mo1–I5": 3.29}, "bader_charge_e": -0.75, "bader_charges_e": {"Mo1": 0.6, "I2": -0.37, "I3": -0.32, "I4": -0.34, "I5": -0.32}, "work_function_eV": {"clean": 4.7, "with_it": 4.91}, "d_band_centre_of_the_bonded_atoms_when_clean_eV": -0.28, "largest_move_of_a_slab_atom_Å": 0.12, "wavenumbers_cm-1": "23i 24 29 40 44 64 68 75 79 88 98 119 138 183 217", "structure_Å": "Mo1 0.00 0.00 1.69; I2 2.07 1.27 2.87; I3 1.44 -2.39 2.41; I4 -2.58 -0.84 2.25; I5 -1.57 2.83 2.31; Mo(s) -1.99 0.01 -0.55; Mo(s) 1.16 0.29 -0.53; Si(s) -0.37 -1.91 -0.02; Si(s) -0.39 2.24 -0.02; Mo(s) 2.04 -2.75 -0.49; Mo(s) -2.79 3.09 -0.51"}}, "doubts": ["Some of these results are doubtful; see the notes after them."], "notes_on_the_results": {"doubts": ["On PET-MAD the molecule broke as it landed in 28 of 64 tries, so it probably also has a faster way to split than this one."]}, "run_times": ["a search for a fragment's poses with the learned potential PET-MAD (77 atoms): 447 s on 16 vCPUs (AMD EPYC).", "a search for a step's saddles with the learned potential PET-MAD (77 atoms): 1,659 s on 16 vCPUs (AMD EPYC).", "rev-vdW-DF2 search for a saddle and its ends in our DFT code, with the learned potential PET-MAD choosing the steps, 2 runs (77 atoms): 683 to 1,176 s each on 16 vCPUs (AMD EPYC).", "rev-vdW-DF2 relaxation of a slab in our DFT code (72 atoms): 31 s on 16 vCPUs (AMD EPYC).", "rev-vdW-DF2 single point on a slab in our DFT code, with a search for lower electronic states, 3 runs (72 to 77 atoms): 19 to 382 s each on 16 vCPUs (AMD EPYC).", "r²SCAN+rVV10 single point on a slab in our DFT code, with a search for lower electronic states, 2 runs (72 to 77 atoms): 95 to 163 s each on 16 vCPUs (AMD EPYC).", "optB88-vdW single point on a slab in our DFT code, with a search for lower electronic states, 2 runs (72 to 77 atoms): 30 to 63 s each on 16 vCPUs (AMD EPYC).", "RPBE single point on a slab in our DFT code, with a search for lower electronic states, 2 runs (72 to 77 atoms): 39 to 62 s each on 16 vCPUs (AMD EPYC).", "searches for saddles and their ends with a learned potential, and not DFT (77 atoms): 19 s on one shared H100.", "rev-vdW-DF2 force constants of an adsorbate by finite differences in our DFT code (77 atoms): 533 s on 16 vCPUs (AMD EPYC)."]}